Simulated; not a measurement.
{"material": "amorphous InLaO₃ on GaN", "family": "amorphous insulators on GaN and silicon carbide", "design": {"channel": "GaN", "host": "La", "guest": "In", "share": 0.5, "nitrogen": 0}, "what": "one periodic stack of amorphous InLaO₃ and GaN(0001), with two interfaces", "formula": "Ga120In21La21H18N120O72", "method": "Quenched from the melt with the learned potential PET-MAD, and partly relaxed in r²SCAN with the channel's inner planes held. The barriers use this stack's line-up, HSE06 edges for the channel, and dielectric-dependent PBE0 edges for the vibrating glass. The channel is two mirrored halves, whose backs are capped with hydrogen and face each other across a gap.", "check_against_measurements": {"summary": "Barriers for holes were compared with 18 photoemission values from three groups, mostly of simple oxides on GaN. A change of insulator within one group's values was 0.63 eV off, against 1.03 eV for predicting no change, but among the metal oxides alone it was hardly better than predicting no change. Barriers for electrons failed the same check (1.6 eV off, no better than no change), and oxynitrides, the interface's own dipole and the other properties are unchecked.", "properties": {"barrier for holes": {"bar": "missed, with an error in a change of 0.63 eV, where 0.5 was allowed and predicting no change gives 1.03", "least_change_taken_as_resolved": "0.65 eV"}}, "failed": {"barrier for electrons": "an error in a change of 1.63 eV, against a bar of 0.50 and 1.60 for predicting no change"}}, "known_limit": "Against 12 measured cases on GaN and SiC, ten of this method's conduction edges were within about 0.8 eV, as often high as low. MgO's was about 3 eV too low, and that of an oxide of Al and Ti 1.5 eV too high. So a change in the barrier for electrons between insulators was no better than predicting none.", "caveats": ["By our own rule, a cell is partly crystallised if its cations' strongest Bragg peak is over half a perfect crystal's. Glassy ones have 0.15 to 0.4 of it, and some lie between.", "The hybrid's gaps of these glasses can miss those of real films by about 2 eV either way. Silica's is 9.9 eV against a measured 8.9 (Afanas'ev and Stesmans, 2000), and MgO's barriers on GaN are 2.3 eV for holes and 0.1 for electrons, against a measured 1.2 and 2.8 (Supardan and colleagues, 2019)."], "against_photoemission": "This very pair wasn't compared. In the check's La₂O₃ on GaN, the barrier for holes is 0.97 eV below one group's measured value. This design may miss by another amount.", "quench_ps": 13.8, "partly_crystallised": false, "strongest_bragg_peak_of_the_cations": 0.181, "barriers_ev": {"electrons": -0.676, "holes": 1.354}, "r2scan_gap_at_one_k_point_ev": 1.83, "largest_force_left_ev_angstrom": 1.377, "structure_from_learned_potential": {"lattice_angstrom": [[9.567, 5.524, 0.0], [-9.567, 5.524, 0.0], [0.0, 0.0, 47.096]], "sites_fractional": [["Ga", 0.0004, 0.5021, 0.594], ["Ga", 0.165, 0.8313, 0.5934], ["Ga", 0.996, 0.9986, 0.5946], ["Ga", 0.1681, 0.3352, 0.5975], ["Ga", 0.3312, 0.6633, 0.597], ["Ga", 0.3287, 0.165, 0.5952], ["Ga", 0.4988, 0.498, 0.5967], ["Ga", 0.6622, 0.829, 0.5955], ["Ga", 0.4949, 0.9963, 0.5939], ["Ga", 0.6641, 0.3307, 0.5954], ["Ga", 0.8314, 0.6648, 0.5975], ["Ga", 0.8318, 0.1673, 0.5955], ["N", 0.1681, 0.6662, 0.5811], ["N", 0.3312, 0.0001, 0.581], ["N", 0.1632, 0.1665, 0.5821], ["N", 0.3335, 0.4986, 0.5824], ["N", 0.4965, 0.8298, 0.582], ["N", 0.4978, 0.3308, 0.5824], ["N", 0.6654, 0.6645, 0.5824], ["N", 0.8288, 0.9993, 0.5823], ["N", 0.6649, 0.165, 0.5819], ["N", 0.8295, 0.4988, 0.5821], ["N", 0.9954, 0.8306, 0.582], ["N", 0.9994, 0.3321, 0.5825], ["Ga", 0.1677, 0.6666, 0.5403], ["Ga", 0.3332, 0.0004, 0.5401], ["Ga", 0.1664, 0.1672, 0.5408], ["Ga", 0.3334, 0.4998, 0.5412], ["Ga", 0.4992, 0.8321, 0.5407], ["Ga", 0.4997, 0.3333, 0.5409], ["Ga", 0.6666, 0.666, 0.5411], ["Ga", 0.8325, 0.9999, 0.5407], ["Ga", 0.6668, 0.1668, 0.5405], ["Ga", 0.8326, 0.5003, 0.5408], ["Ga", 0.9987, 0.8324, 0.5406], ["Ga", 0.0005, 0.333, 0.5409], ["N", 0.0, 0.5, 0.527], ["N", 0.1667, 0.8333, 0.527], ["N", 0.0, 0.0, 0.527], ["N", 0.1667, 0.3333, 0.527], ["N", 0.3333, 0.6667, 0.527], ["N", 0.3333, 0.1667, 0.527], ["N", 0.5, 0.5, 0.527], ["N", 0.6667, 0.8333, 0.527], ["N", 0.5, 0.0, 0.527], ["N", 0.6667, 0.3333, 0.527], ["N", 0.8333, 0.6667, 0.527], ["N", 0.8333, 0.1667, 0.527], ["Ga", 0.0, 0.5, 0.4855], ["Ga", 0.1667, 0.8333, 0.4855], ["Ga", 0.0, 0.0, 0.4855], ["Ga", 0.1667, 0.3333, 0.4855], ["Ga", 0.3333, 0.6667, 0.4855], ["Ga", 0.3333, 0.1667, 0.4855], ["Ga", 0.5, 0.5, 0.4855], ["Ga", 0.6667, 0.8333, 0.4855], ["Ga", 0.5, 0.0, 0.4855], ["Ga", 0.6667, 0.3333, 0.4855], ["Ga", 0.8333, 0.6667, 0.4855], ["Ga", 0.8333, 0.1667, 0.4855], ["N", 0.1667, 0.6667, 0.4719], ["N", 0.3333, 1.0, 0.4719], ["N", 0.1667, 0.1667, 0.4719], ["N", 0.3333, 0.5, 0.4719], ["N", 0.5, 0.8333, 0.4719], ["N", 0.5, 0.3333, 0.4719], ["N", 0.6667, 0.6667, 0.4719], ["N", 0.8333, 1.0, 0.4719], ["N", 0.6667, 0.1667, 0.4719], ["N", 0.8333, 0.5, 0.4719], ["N", 0.0, 0.8333, 0.4719], ["N", 1.0, 0.3333, 0.4719], ["Ga", 0.1667, 0.6667, 0.4303], ["Ga", 0.3333, 1.0, 0.4303], ["Ga", 0.1667, 0.1667, 0.4303], ["Ga", 0.3333, 0.5, 0.4303], ["Ga", 0.5, 0.8333, 0.4303], ["Ga", 0.5, 0.3333, 0.4303], ["Ga", 0.6667, 0.6667, 0.4303], ["Ga", 0.8333, 1.0, 0.4303], ["Ga", 0.6667, 0.1667, 0.4303], ["Ga", 0.8333, 0.5, 0.4303], ["Ga", 0.0, 0.8333, 0.4303], ["Ga", 1.0, 0.3333, 0.4303], ["N", 0.0, 0.5, 0.4167], ["N", 0.1667, 0.8333, 0.4167], ["N", 0.0, 0.0, 0.4167], ["N", 0.1667, 0.3333, 0.4167], ["N", 0.3333, 0.6667, 0.4167], ["N", 0.3333, 0.1667, 0.4167], ["N", 0.5, 0.5, 0.4167], ["N", 0.6667, 0.8333, 0.4167], ["N", 0.5, 0.0, 0.4167], ["N", 0.6667, 0.3333, 0.4167], ["N", 0.8333, 0.6667, 0.4167], ["N", 0.8333, 0.1667, 0.4167], ["Ga", 0.0, 0.5, 0.3752], ["Ga", 0.1667, 0.8333, 0.3752], ["Ga", 0.0, 0.0, 0.3752], ["Ga", 0.1667, 0.3333, 0.3752], ["Ga", 0.3333, 0.6667, 0.3752], ["Ga", 0.3333, 0.1667, 0.3752], ["Ga", 0.5, 0.5, 0.3752], ["Ga", 0.6667, 0.8333, 0.3752], ["Ga", 0.5, 0.0, 0.3752], ["Ga", 0.6667, 0.3333, 0.3752], ["Ga", 0.8333, 0.6667, 0.3752], ["Ga", 0.8333, 0.1667, 0.3752], ["N", 0.1667, 0.6667, 0.3616], ["N", 0.3333, 1.0, 0.3616], ["N", 0.1667, 0.1667, 0.3616], ["N", 0.3333, 0.5, 0.3616], ["N", 0.5, 0.8333, 0.3616], ["N", 0.5, 0.3333, 0.3616], ["N", 0.6667, 0.6667, 0.3616], ["N", 0.8333, 1.0, 0.3616], ["N", 0.6667, 0.1667, 0.3616], ["N", 0.8333, 0.5, 0.3616], ["N", 0.0, 0.8333, 0.3616], ["N", 1.0, 0.3333, 0.3616], ["H", 0.3333, 1.0, 0.3399], ["H", 0.1667, 0.1667, 0.3399], ["H", 0.3333, 0.5, 0.3399], ["H", 0.5, 0.8333, 0.3399], ["H", 0.6667, 0.6667, 0.3399], ["H", 0.6667, 0.1667, 0.3399], ["H", 0.8333, 0.5, 0.3399], ["H", 0.0, 0.8333, 0.3399], ["H", 1.0, 0.3333, 0.3399], ["Ga", 0.0053, 0.4992, 0.9996], ["Ga", 0.1697, 0.8294, 0.9994], ["Ga", 0.0015, 0.9984, 0.9988], ["Ga", 0.1725, 0.3357, 0.9987], ["Ga", 0.3419, 0.6687, 0.9986], ["Ga", 0.3314, 0.1598, 0.9993], ["Ga", 0.5033, 0.5017, 0.002], ["Ga", 0.6737, 0.8378, 0.0004], ["Ga", 0.5085, 0.0006, 0.0056], ["Ga", 0.6632, 0.3283, 0.9985], ["Ga", 0.8341, 0.6604, 0.9967], ["Ga", 0.8395, 0.1713, 0.9995], ["N", 0.1734, 0.6664, 0.0133], ["N", 0.3348, 0.997, 0.0143], ["N", 0.1687, 0.1653, 0.0131], ["N", 0.3366, 0.5018, 0.0141], ["N", 0.505, 0.83, 0.0153], ["N", 0.4973, 0.3293, 0.0134], ["N", 0.6741, 0.6696, 0.0134], ["N", 0.8383, 0.0034, 0.0138], ["N", 0.6747, 0.1719, 0.0151], ["N", 0.8336, 0.4958, 0.0127], ["N", 0.0015, 0.8292, 0.0123], ["N", 0.0059, 0.3341, 0.0138], ["Ga", 0.1679, 0.6666, 0.0545], ["Ga", 0.3322, 0.9996, 0.0554], ["Ga", 0.1668, 0.1667, 0.0543], ["Ga", 0.333, 0.5002, 0.0549], ["Ga", 0.5002, 0.8311, 0.0558], ["Ga", 0.4997, 0.3322, 0.0547], ["Ga", 0.6688, 0.6677, 0.0547], ["Ga", 0.8343, 0.0009, 0.0548], ["Ga", 0.6695, 0.1692, 0.0556], ["Ga", 0.8333, 0.4997, 0.054], ["Ga", 0.9996, 0.8324, 0.0539], ["Ga", 0.001, 0.3335, 0.0547], ["N", 0.0, 0.5, 0.0687], ["N", 0.1667, 0.8333, 0.0687], ["N", 0.0, 0.0, 0.0687], ["N", 0.1667, 0.3333, 0.0687], ["N", 0.3333, 0.6667, 0.0687], ["N", 0.3333, 0.1667, 0.0687], ["N", 0.5, 0.5, 0.0687], ["N", 0.6667, 0.8333, 0.0687], ["N", 0.5, 0.0, 0.0687], ["N", 0.6667, 0.3333, 0.0687], ["N", 0.8333, 0.6667, 0.0687], ["N", 0.8333, 0.1667, 0.0687], ["Ga", 0.0, 0.5, 0.1103], ["Ga", 0.1667, 0.8333, 0.1103], ["Ga", 0.0, 0.0, 0.1103], ["Ga", 0.1667, 0.3333, 0.1103], ["Ga", 0.3333, 0.6667, 0.1103], ["Ga", 0.3333, 0.1667, 0.1103], ["Ga", 0.5, 0.5, 0.1103], ["Ga", 0.6667, 0.8333, 0.1103], ["Ga", 0.5, 0.0, 0.1103], ["Ga", 0.6667, 0.3333, 0.1103], ["Ga", 0.8333, 0.6667, 0.1103], ["Ga", 0.8333, 0.1667, 0.1103], ["N", 0.1667, 0.6667, 0.1239], ["N", 0.3333, 1.0, 0.1239], ["N", 0.1667, 0.1667, 0.1239], ["N", 0.3333, 0.5, 0.1239], ["N", 0.5, 0.8333, 0.1239], ["N", 0.5, 0.3333, 0.1239], ["N", 0.6667, 0.6667, 0.1239], ["N", 0.8333, 1.0, 0.1239], ["N", 0.6667, 0.1667, 0.1239], ["N", 0.8333, 0.5, 0.1239], ["N", 0.0, 0.8333, 0.1239], ["N", 1.0, 0.3333, 0.1239], ["Ga", 0.1667, 0.6667, 0.1654], ["Ga", 0.3333, 1.0, 0.1654], ["Ga", 0.1667, 0.1667, 0.1654], ["Ga", 0.3333, 0.5, 0.1654], ["Ga", 0.5, 0.8333, 0.1654], ["Ga", 0.5, 0.3333, 0.1654], ["Ga", 0.6667, 0.6667, 0.1654], ["Ga", 0.8333, 1.0, 0.1654], ["Ga", 0.6667, 0.1667, 0.1654], ["Ga", 0.8333, 0.5, 0.1654], ["Ga", 0.0, 0.8333, 0.1654], ["Ga", 1.0, 0.3333, 0.1654], ["N", 0.0, 0.5, 0.179], ["N", 0.1667, 0.8333, 0.179], ["N", 0.0, 0.0, 0.179], ["N", 0.1667, 0.3333, 0.179], ["N", 0.3333, 0.6667, 0.179], ["N", 0.3333, 0.1667, 0.179], ["N", 0.5, 0.5, 0.179], ["N", 0.6667, 0.8333, 0.179], ["N", 0.5, 0.0, 0.179], ["N", 0.6667, 0.3333, 0.179], ["N", 0.8333, 0.6667, 0.179], ["N", 0.8333, 0.1667, 0.179], ["Ga", 0.0, 0.5, 0.2206], ["Ga", 0.1667, 0.8333, 0.2206], ["Ga", 0.0, 0.0, 0.2206], ["Ga", 0.1667, 0.3333, 0.2206], ["Ga", 0.3333, 0.6667, 0.2206], ["Ga", 0.3333, 0.1667, 0.2206], ["Ga", 0.5, 0.5, 0.2206], ["Ga", 0.6667, 0.8333, 0.2206], ["Ga", 0.5, 0.0, 0.2206], ["Ga", 0.6667, 0.3333, 0.2206], ["Ga", 0.8333, 0.6667, 0.2206], ["Ga", 0.8333, 0.1667, 0.2206], ["N", 0.1667, 0.6667, 0.2342], ["N", 0.3333, 1.0, 0.2342], ["N", 0.1667, 0.1667, 0.2342], ["N", 0.3333, 0.5, 0.2342], ["N", 0.5, 0.8333, 0.2342], ["N", 0.5, 0.3333, 0.2342], ["N", 0.6667, 0.6667, 0.2342], ["N", 0.8333, 1.0, 0.2342], ["N", 0.6667, 0.1667, 0.2342], ["N", 0.8333, 0.5, 0.2342], ["N", 0.0, 0.8333, 0.2342], ["N", 1.0, 0.3333, 0.2342], ["H", 0.3333, 1.0, 0.2558], ["H", 0.1667, 0.1667, 0.2558], ["H", 0.3333, 0.5, 0.2558], ["H", 0.5, 0.8333, 0.2558], ["H", 0.6667, 0.6667, 0.2558], ["H", 0.6667, 0.1667, 0.2558], ["H", 0.8333, 0.5, 0.2558], ["H", 0.0, 0.8333, 0.2558], ["H", 1.0, 0.3333, 0.2558], ["O", 0.5257, 0.5018, 0.8514], ["La", 0.9309, 0.9472, 0.858], ["In", 0.6431, 0.9849, 0.6559], ["O", 0.2264, 0.5028, 0.8172], ["La", 0.729, 0.9998, 0.7293], ["O", 0.4852, 0.7465, 0.816], ["O", 0.323, 0.1321, 0.9595], ["O", 0.3227, 0.4348, 0.7468], ["O", 0.7958, 0.4419, 0.6881], ["O", 0.2043, 0.2568, 0.6973], ["O", 0.3259, 0.6448, 0.8753], ["O", 0.783, 0.6013, 0.8245], ["O", 0.7797, 0.4553, 0.7454], ["O", 0.2268, 0.0124, 0.7447], ["O", 0.9867, 0.9947, 0.6339], ["O", 0.5868, 0.0802, 0.69], ["La", 0.4454, 0.3373, 0.9335], ["O", 0.6504, 0.6352, 0.6891], ["In", 0.68, 0.0245, 0.9399], ["O", 0.9833, 0.3455, 0.9092], ["La", 0.0014, 0.3233, 0.8121], ["O", 0.8407, 0.2558, 0.7243], ["O", 0.0809, 0.6626, 0.832], ["La", 0.1884, 0.5475, 0.9269], ["In", 0.4738, 0.1414, 0.6577], ["La", 0.6408, 0.3662, 0.8391], ["O", 0.3709, 0.6806, 0.9594], ["In", 0.8611, 0.3584, 0.6562], ["In", 0.6372, 0.6782, 0.8207], ["O", 0.9994, 0.9942, 0.9603], ["O", 0.6551, 0.8256, 0.6347], ["In", 0.3767, 0.3309, 0.7791], ["O", 0.3993, 0.925, 0.8341], ["O", 0.4868, 0.3069, 0.7429], ["La", 0.943, 0.6368, 0.7909], ["O", 0.0472, 0.4607, 0.7611], ["In", 0.6411, 0.2651, 0.7159], ["O", 0.8403, 0.6437, 0.958], ["La", 0.0874, 0.2844, 0.7395], ["O", 0.8189, 0.6594, 0.637], ["In", 0.967, 0.4962, 0.7205], ["O", 0.6369, 0.3176, 0.9599], ["O", 0.0205, 0.5037, 0.9613], ["La", 0.2851, 0.9904, 0.7988], ["In", 0.3246, 0.1821, 0.7144], ["O", 0.7862, 0.9761, 0.683], ["La", 0.019, 0.1772, 0.6663], ["O", 0.5471, 0.8225, 0.7525], ["In", 0.6588, 0.4864, 0.6607], ["O", 0.8253, 0.1709, 0.6364], ["O", 0.7074, 0.1019, 0.8436], ["La", 0.2886, 0.4165, 0.8609], ["O", 0.589, 0.107, 0.7536], ["O", 0.6323, 0.4292, 0.9003], ["O", 0.9922, 0.897, 0.6849], ["O", 0.8358, 0.3981, 0.8654], ["In", 0.9628, 0.9988, 0.7831], ["O", 0.3224, 0.6476, 0.6357], ["O", 0.5291, 0.0047, 0.9678], ["O", 0.5186, 0.5153, 0.9635], ["La", 0.0025, 0.8248, 0.9305], ["In", 0.9636, 0.6139, 0.8684], ["O", 0.0463, 0.4213, 0.6856], ["In", 0.8595, 0.225, 0.8755], ["O", 0.3451, 0.7068, 0.6965], ["O", 0.2994, 0.0106, 0.6869], ["O", 0.1637, 0.8279, 0.6321], ["O", 0.4894, 0.9928, 0.6331], ["In", 0.5441, 0.681, 0.9392], ["O", 0.8148, 0.3814, 0.8048], ["La", 0.6171, 0.9754, 0.8005], ["O", 0.8535, 0.1423, 0.7787], ["In", 0.027, 0.869, 0.7267], ["O", 0.057, 0.0136, 0.8976], ["O", 0.6855, 0.8559, 0.9609], ["O", 0.184, 0.8264, 0.9599], ["O", 0.6624, 0.3195, 0.6356], ["La", 0.8295, 0.4348, 0.9321], ["In", 0.3682, 0.9811, 0.9444], ["La", 0.351, 0.6258, 0.773], ["O", 0.5388, 0.5483, 0.7843], ["O", 0.1724, 0.3365, 0.6363], ["In", 0.1498, 0.9764, 0.6543], ["O", 0.2802, 0.3726, 0.906], ["In", 0.8001, 0.8083, 0.6621], ["O", 0.5003, 0.4889, 0.6357], ["La", 0.3543, 0.8779, 0.7263], ["O", 0.0267, 0.2198, 0.8526], ["O", 0.684, 0.7935, 0.8615], ["La", 0.5487, 0.9005, 0.8729], ["La", 0.362, 0.5186, 0.668], ["O", 0.848, 0.1838, 0.9604], ["O", 0.8717, 0.7277, 0.8833], ["O", 0.1919, 0.3466, 0.9605], ["La", 0.165, 0.6775, 0.6652], ["O", 0.4971, 0.9925, 0.912], ["O", 0.1427, 0.2195, 0.7857], ["La", 0.6429, 0.5693, 0.7386], ["O", 0.0492, 0.6438, 0.9082], ["O", 0.51, 0.3026, 0.6869], ["In", 0.6498, 0.6206, 0.8877], ["O", 0.7794, 0.8925, 0.8067], ["La", 0.0418, 0.1777, 0.9295], ["In", 0.285, 0.7036, 0.8355], ["O", 0.9588, 0.0243, 0.739], ["O", 0.3168, 0.1504, 0.6343], ["O", 0.4287, 0.2321, 0.8101], ["O", 0.2826, 0.8034, 0.7743], ["O", 0.0537, 0.9126, 0.8095], ["O", 0.7763, 0.0371, 0.9003], ["In", 0.781, 0.2841, 0.7667], ["O", 0.0923, 0.7159, 0.716], ["O", 0.8683, 0.7433, 0.7554], ["O", 0.0013, 0.5172, 0.6322]]}, "structure_after_r2scan": {"lattice_angstrom": [[9.567, 5.524, 0.0], [-9.567, 5.524, 0.0], [0.0, 0.0, 47.096]], "sites_fractional": [["Ga", 0.9985, 0.5004, 0.5947], ["Ga", 0.1638, 0.8316, 0.5941], ["Ga", 0.9958, 0.998, 0.595], ["Ga", 0.1687, 0.3364, 0.597], ["Ga", 0.3299, 0.6639, 0.5974], ["Ga", 0.3274, 0.1643, 0.5956], ["Ga", 0.4977, 0.4987, 0.5969], ["Ga", 0.6615, 0.8275, 0.5951], ["Ga", 0.4941, 0.9967, 0.5937], ["Ga", 0.6627, 0.3313, 0.595], ["Ga", 0.8307, 0.6644, 0.5975], ["Ga", 0.8317, 0.1674, 0.5942], ["N", 0.166, 0.6659, 0.5817], ["N", 0.3296, 0.9997, 0.5812], ["N", 0.1626, 0.1664, 0.5824], ["N", 0.3337, 0.5006, 0.5825], ["N", 0.4958, 0.8299, 0.5822], ["N", 0.4957, 0.331, 0.5826], ["N", 0.665, 0.6634, 0.5823], ["N", 0.8289, 0.9983, 0.5822], ["N", 0.6639, 0.1656, 0.5816], ["N", 0.8292, 0.4988, 0.5822], ["N", 0.9948, 0.8305, 0.5821], ["N", 0.0001, 0.3329, 0.5822], ["Ga", 0.1674, 0.6666, 0.5407], ["Ga", 0.3327, 0.0003, 0.5402], ["Ga", 0.1663, 0.1672, 0.5409], ["Ga", 0.3336, 0.5003, 0.5412], ["Ga", 0.499, 0.832, 0.5408], ["Ga", 0.4993, 0.3334, 0.541], ["Ga", 0.6665, 0.6657, 0.541], ["Ga", 0.8327, 0.9996, 0.5406], ["Ga", 0.6665, 0.1669, 0.5403], ["Ga", 0.8328, 0.5005, 0.5408], ["Ga", 0.9986, 0.8324, 0.5408], ["Ga", 0.0009, 0.3335, 0.5408], ["N", 0.0, 0.5, 0.527], ["N", 0.1667, 0.8333, 0.527], ["N", 0.0, 0.0, 0.527], ["N", 0.1667, 0.3333, 0.527], ["N", 0.3333, 0.6667, 0.527], ["N", 0.3333, 0.1667, 0.527], ["N", 0.5, 0.5, 0.527], ["N", 0.6667, 0.8333, 0.527], ["N", 0.5, 0.0, 0.527], ["N", 0.6667, 0.3333, 0.527], ["N", 0.8333, 0.6667, 0.527], ["N", 0.8333, 0.1667, 0.527], ["Ga", 0.0, 0.5, 0.4855], ["Ga", 0.1667, 0.8333, 0.4855], ["Ga", 0.0, 0.0, 0.4855], ["Ga", 0.1667, 0.3333, 0.4855], ["Ga", 0.3333, 0.6667, 0.4855], ["Ga", 0.3333, 0.1667, 0.4855], ["Ga", 0.5, 0.5, 0.4855], ["Ga", 0.6667, 0.8333, 0.4855], ["Ga", 0.5, 0.0, 0.4855], ["Ga", 0.6667, 0.3333, 0.4855], ["Ga", 0.8333, 0.6667, 0.4855], ["Ga", 0.8333, 0.1667, 0.4855], ["N", 0.1667, 0.6667, 0.4719], ["N", 0.3333, 1.0, 0.4719], ["N", 0.1667, 0.1667, 0.4719], ["N", 0.3333, 0.5, 0.4719], ["N", 0.5, 0.8333, 0.4719], ["N", 0.5, 0.3333, 0.4719], ["N", 0.6667, 0.6667, 0.4719], ["N", 0.8333, 1.0, 0.4719], ["N", 0.6667, 0.1667, 0.4719], ["N", 0.8333, 0.5, 0.4719], ["N", 0.0, 0.8333, 0.4719], ["N", 1.0, 0.3333, 0.4719], ["Ga", 0.1667, 0.6667, 0.4303], ["Ga", 0.3333, 1.0, 0.4303], ["Ga", 0.1667, 0.1667, 0.4303], ["Ga", 0.3333, 0.5, 0.4303], ["Ga", 0.5, 0.8333, 0.4303], ["Ga", 0.5, 0.3333, 0.4303], ["Ga", 0.6667, 0.6667, 0.4303], ["Ga", 0.8333, 1.0, 0.4303], ["Ga", 0.6667, 0.1667, 0.4303], ["Ga", 0.8333, 0.5, 0.4303], ["Ga", 0.0, 0.8333, 0.4303], ["Ga", 1.0, 0.3333, 0.4303], ["N", 0.0, 0.5, 0.4167], ["N", 0.1667, 0.8333, 0.4167], ["N", 0.0, 0.0, 0.4167], ["N", 0.1667, 0.3333, 0.4167], ["N", 0.3333, 0.6667, 0.4167], ["N", 0.3333, 0.1667, 0.4167], ["N", 0.5, 0.5, 0.4167], ["N", 0.6667, 0.8333, 0.4167], ["N", 0.5, 0.0, 0.4167], ["N", 0.6667, 0.3333, 0.4167], ["N", 0.8333, 0.6667, 0.4167], ["N", 0.8333, 0.1667, 0.4167], ["Ga", 0.0, 0.5, 0.3752], ["Ga", 0.1667, 0.8333, 0.3752], ["Ga", 0.0, 0.0, 0.3752], ["Ga", 0.1667, 0.3333, 0.3752], ["Ga", 0.3333, 0.6667, 0.3752], ["Ga", 0.3333, 0.1667, 0.3752], ["Ga", 0.5, 0.5, 0.3752], ["Ga", 0.6667, 0.8333, 0.3752], ["Ga", 0.5, 0.0, 0.3752], ["Ga", 0.6667, 0.3333, 0.3752], ["Ga", 0.8333, 0.6667, 0.3752], ["Ga", 0.8333, 0.1667, 0.3752], ["N", 0.1667, 0.6667, 0.3616], ["N", 0.3333, 1.0, 0.3616], ["N", 0.1667, 0.1667, 0.3616], ["N", 0.3333, 0.5, 0.3616], ["N", 0.5, 0.8333, 0.3616], ["N", 0.5, 0.3333, 0.3616], ["N", 0.6667, 0.6667, 0.3616], ["N", 0.8333, 1.0, 0.3616], ["N", 0.6667, 0.1667, 0.3616], ["N", 0.8333, 0.5, 0.3616], ["N", 0.0, 0.8333, 0.3616], ["N", 1.0, 0.3333, 0.3616], ["H", 0.3333, 1.0, 0.3399], ["H", 0.1667, 0.1667, 0.3399], ["H", 0.3333, 0.5, 0.3399], ["H", 0.5, 0.8333, 0.3399], ["H", 0.6667, 0.6667, 0.3399], ["H", 0.6667, 0.1667, 0.3399], ["H", 0.8333, 0.5, 0.3399], ["H", 0.0, 0.8333, 0.3399], ["H", 1.0, 0.3333, 0.3399], ["Ga", 0.9952, 0.4917, 0.9982], ["Ga", 0.1586, 0.8221, 0.9994], ["Ga", 0.9951, 0.9965, 0.9997], ["Ga", 0.1724, 0.3311, 0.9985], ["Ga", 0.3296, 0.6652, 0.0014], ["Ga", 0.3238, 0.1516, 0.0014], ["Ga", 0.5002, 0.4969, 0.0034], ["Ga", 0.6649, 0.8291, 0.999], ["Ga", 0.5038, 0.9963, 0.0059], ["Ga", 0.6556, 0.3233, 0.9989], ["Ga", 0.8282, 0.6574, 0.9978], ["Ga", 0.8311, 0.1652, 0.9995], ["N", 0.1596, 0.6588, 0.0135], ["N", 0.3278, 0.9879, 0.0143], ["N", 0.163, 0.161, 0.0139], ["N", 0.3325, 0.4989, 0.014], ["N", 0.4999, 0.8253, 0.0151], ["N", 0.4909, 0.3232, 0.0141], ["N", 0.669, 0.6664, 0.0136], ["N", 0.8277, 0.9964, 0.0132], ["N", 0.6693, 0.1685, 0.0151], ["N", 0.8271, 0.4911, 0.0125], ["N", 0.9954, 0.8273, 0.0124], ["N", 0.0023, 0.3291, 0.0124], ["Ga", 0.1652, 0.6656, 0.0549], ["Ga", 0.3315, 0.9981, 0.0557], ["Ga", 0.1658, 0.1663, 0.055], ["Ga", 0.3323, 0.4995, 0.0553], ["Ga", 0.5006, 0.831, 0.0559], ["Ga", 0.4992, 0.3315, 0.0554], ["Ga", 0.6685, 0.6682, 0.055], ["Ga", 0.8322, 0.9996, 0.0547], ["Ga", 0.6689, 0.1689, 0.0558], ["Ga", 0.8327, 0.499, 0.0541], ["Ga", 0.9991, 0.8323, 0.0543], ["Ga", 0.0006, 0.333, 0.0542], ["N", 0.0, 0.5, 0.0687], ["N", 0.1667, 0.8333, 0.0687], ["N", 0.0, 0.0, 0.0687], ["N", 0.1667, 0.3333, 0.0687], ["N", 0.3333, 0.6667, 0.0687], ["N", 0.3333, 0.1667, 0.0687], ["N", 0.5, 0.5, 0.0687], ["N", 0.6667, 0.8333, 0.0687], ["N", 0.5, 0.0, 0.0687], ["N", 0.6667, 0.3333, 0.0687], ["N", 0.8333, 0.6667, 0.0687], ["N", 0.8333, 0.1667, 0.0687], ["Ga", 0.0, 0.5, 0.1103], ["Ga", 0.1667, 0.8333, 0.1103], ["Ga", 0.0, 0.0, 0.1103], ["Ga", 0.1667, 0.3333, 0.1103], ["Ga", 0.3333, 0.6667, 0.1103], ["Ga", 0.3333, 0.1667, 0.1103], ["Ga", 0.5, 0.5, 0.1103], ["Ga", 0.6667, 0.8333, 0.1103], ["Ga", 0.5, 0.0, 0.1103], ["Ga", 0.6667, 0.3333, 0.1103], ["Ga", 0.8333, 0.6667, 0.1103], ["Ga", 0.8333, 0.1667, 0.1103], ["N", 0.1667, 0.6667, 0.1239], ["N", 0.3333, 1.0, 0.1239], ["N", 0.1667, 0.1667, 0.1239], ["N", 0.3333, 0.5, 0.1239], ["N", 0.5, 0.8333, 0.1239], ["N", 0.5, 0.3333, 0.1239], ["N", 0.6667, 0.6667, 0.1239], ["N", 0.8333, 1.0, 0.1239], ["N", 0.6667, 0.1667, 0.1239], ["N", 0.8333, 0.5, 0.1239], ["N", 0.0, 0.8333, 0.1239], ["N", 1.0, 0.3333, 0.1239], ["Ga", 0.1667, 0.6667, 0.1654], ["Ga", 0.3333, 1.0, 0.1654], ["Ga", 0.1667, 0.1667, 0.1654], ["Ga", 0.3333, 0.5, 0.1654], ["Ga", 0.5, 0.8333, 0.1654], ["Ga", 0.5, 0.3333, 0.1654], ["Ga", 0.6667, 0.6667, 0.1654], ["Ga", 0.8333, 1.0, 0.1654], ["Ga", 0.6667, 0.1667, 0.1654], ["Ga", 0.8333, 0.5, 0.1654], ["Ga", 0.0, 0.8333, 0.1654], ["Ga", 1.0, 0.3333, 0.1654], ["N", 0.0, 0.5, 0.179], ["N", 0.1667, 0.8333, 0.179], ["N", 0.0, 0.0, 0.179], ["N", 0.1667, 0.3333, 0.179], ["N", 0.3333, 0.6667, 0.179], ["N", 0.3333, 0.1667, 0.179], ["N", 0.5, 0.5, 0.179], ["N", 0.6667, 0.8333, 0.179], ["N", 0.5, 0.0, 0.179], ["N", 0.6667, 0.3333, 0.179], ["N", 0.8333, 0.6667, 0.179], ["N", 0.8333, 0.1667, 0.179], ["Ga", 0.0, 0.5, 0.2206], ["Ga", 0.1667, 0.8333, 0.2206], ["Ga", 0.0, 0.0, 0.2206], ["Ga", 0.1667, 0.3333, 0.2206], ["Ga", 0.3333, 0.6667, 0.2206], ["Ga", 0.3333, 0.1667, 0.2206], ["Ga", 0.5, 0.5, 0.2206], ["Ga", 0.6667, 0.8333, 0.2206], ["Ga", 0.5, 0.0, 0.2206], ["Ga", 0.6667, 0.3333, 0.2206], ["Ga", 0.8333, 0.6667, 0.2206], ["Ga", 0.8333, 0.1667, 0.2206], ["N", 0.1667, 0.6667, 0.2342], ["N", 0.3333, 1.0, 0.2342], ["N", 0.1667, 0.1667, 0.2342], ["N", 0.3333, 0.5, 0.2342], ["N", 0.5, 0.8333, 0.2342], ["N", 0.5, 0.3333, 0.2342], ["N", 0.6667, 0.6667, 0.2342], ["N", 0.8333, 1.0, 0.2342], ["N", 0.6667, 0.1667, 0.2342], ["N", 0.8333, 0.5, 0.2342], ["N", 0.0, 0.8333, 0.2342], ["N", 1.0, 0.3333, 0.2342], ["H", 0.3333, 1.0, 0.2558], ["H", 0.1667, 0.1667, 0.2558], ["H", 0.3333, 0.5, 0.2558], ["H", 0.5, 0.8333, 0.2558], ["H", 0.6667, 0.6667, 0.2558], ["H", 0.6667, 0.1667, 0.2558], ["H", 0.8333, 0.5, 0.2558], ["H", 0.0, 0.8333, 0.2558], ["H", 1.0, 0.3333, 0.2558], ["O", 0.4611, 0.4626, 0.8494], ["La", 0.884, 0.9502, 0.8624], ["In", 0.6455, 0.9846, 0.6539], ["O", 0.1474, 0.4953, 0.8227], ["La", 0.7121, 0.9988, 0.7275], ["O", 0.4329, 0.7166, 0.8178], ["O", 0.3016, 0.1113, 0.9618], ["O", 0.3427, 0.4746, 0.7357], ["O", 0.7975, 0.4473, 0.6882], ["O", 0.183, 0.2167, 0.6979], ["O", 0.2813, 0.6683, 0.8749], ["O", 0.7459, 0.5744, 0.8319], ["O", 0.7654, 0.4435, 0.7463], ["O", 0.2119, 0.0042, 0.748], ["O", 0.9887, 0.9936, 0.6347], ["O", 0.6298, 0.124, 0.6837], ["La", 0.4158, 0.3155, 0.9375], ["O", 0.6464, 0.6371, 0.6898], ["In", 0.6583, 0.0028, 0.939], ["O", 0.0381, 0.3741, 0.9008], ["La", 0.9866, 0.2721, 0.8079], ["O", 0.8446, 0.2497, 0.7281], ["O", 0.0532, 0.7211, 0.8323], ["La", 0.1604, 0.597, 0.9248], ["In", 0.4757, 0.1451, 0.6575], ["La", 0.6216, 0.333, 0.8394], ["O", 0.3294, 0.6761, 0.9619], ["In", 0.8433, 0.3445, 0.6567], ["In", 0.5891, 0.6466, 0.8241], ["O", 0.9801, 0.9973, 0.9614], ["O", 0.6574, 0.8239, 0.6344], ["In", 0.3807, 0.3226, 0.7825], ["O", 0.3754, 0.9311, 0.8339], ["O", 0.4697, 0.3071, 0.7447], ["La", 0.9542, 0.6012, 0.7872], ["O", 0.0514, 0.4666, 0.7608], ["In", 0.6401, 0.272, 0.7145], ["O", 0.8273, 0.6423, 0.9587], ["La", 0.0977, 0.2906, 0.7353], ["O", 0.8168, 0.6585, 0.6371], ["In", 0.9569, 0.485, 0.721], ["O", 0.617, 0.3099, 0.9603], ["O", 0.9909, 0.4827, 0.9591], ["La", 0.2241, 0.9741, 0.8039], ["In", 0.3214, 0.1687, 0.7161], ["O", 0.785, 0.9748, 0.683], ["La", 0.0187, 0.1827, 0.6637], ["O", 0.5099, 0.8228, 0.7555], ["In", 0.6547, 0.4889, 0.6605], ["O", 0.8254, 0.1689, 0.6347], ["O", 0.6847, 0.1114, 0.8449], ["La", 0.2373, 0.4406, 0.865], ["O", 0.5636, 0.1045, 0.746], ["O", 0.5905, 0.4077, 0.902], ["O", 0.9907, 0.8832, 0.6862], ["O", 0.8085, 0.4023, 0.8729], ["In", 0.882, 0.9241, 0.7834], ["O", 0.3157, 0.6505, 0.6363], ["O", 0.5194, 0.0001, 0.9679], ["O", 0.5177, 0.5058, 0.9647], ["La", 0.9748, 0.8316, 0.9308], ["In", 0.9086, 0.6243, 0.8653], ["O", 0.0442, 0.4125, 0.6877], ["In", 0.8534, 0.2418, 0.8748], ["O", 0.3385, 0.7224, 0.6954], ["O", 0.3098, 0.0093, 0.6886], ["O", 0.1587, 0.8277, 0.6329], ["O", 0.4889, 0.9943, 0.6328], ["In", 0.4718, 0.6364, 0.944], ["O", 0.8093, 0.3663, 0.8051], ["La", 0.5679, 0.9465, 0.8], ["O", 0.7941, 0.0978, 0.7797], ["In", 0.0121, 0.8648, 0.7291], ["O", 0.0316, 0.026, 0.8995], ["O", 0.6477, 0.8216, 0.9576], ["O", 0.1573, 0.8081, 0.9587], ["O", 0.6572, 0.3235, 0.6352], ["La", 0.7963, 0.4471, 0.9315], ["In", 0.349, 0.9648, 0.9467], ["La", 0.3134, 0.5917, 0.7743], ["O", 0.5148, 0.5394, 0.7848], ["O", 0.1785, 0.3433, 0.6359], ["In", 0.1527, 0.9786, 0.6565], ["O", 0.3708, 0.4924, 0.9098], ["In", 0.8033, 0.8102, 0.6624], ["O", 0.4974, 0.4944, 0.6361], ["La", 0.3287, 0.8606, 0.7299], ["O", 0.0046, 0.214, 0.8527], ["O", 0.6118, 0.7595, 0.8673], ["La", 0.5124, 0.9021, 0.8707], ["La", 0.3635, 0.5304, 0.6687], ["O", 0.8264, 0.1648, 0.96], ["O", 0.8159, 0.7241, 0.8878], ["O", 0.2058, 0.3316, 0.96], ["La", 0.149, 0.6714, 0.6654], ["O", 0.4655, 0.9605, 0.9135], ["O", 0.1838, 0.3009, 0.7825], ["La", 0.6041, 0.5521, 0.7371], ["O", 0.007, 0.6536, 0.9053], ["O", 0.505, 0.3077, 0.6879], ["In", 0.5897, 0.5782, 0.8854], ["O", 0.7227, 0.8567, 0.8125], ["La", 0.0149, 0.1858, 0.9328], ["In", 0.2391, 0.7096, 0.8329], ["O", 0.9325, 0.0087, 0.7422], ["O", 0.3151, 0.1491, 0.6349], ["O", 0.4202, 0.2011, 0.8091], ["O", 0.2232, 0.7676, 0.783], ["O", 0.0263, 0.9898, 0.8161], ["O", 0.7672, 0.0536, 0.8997], ["In", 0.7466, 0.2596, 0.7674], ["O", 0.0755, 0.7066, 0.7204], ["O", 0.8694, 0.7426, 0.7627], ["O", 0.992, 0.5023, 0.6332]]}, "definitions": "The barrier for holes is the channel's valence edge less the insulator's, and that for electrons is the insulator's conduction edge less the channel's. By our own rule, the glass's valence edge passes over one filled level for every 20 anions, which in oxides usually puts it 0.2 to 0.7 eV under the highest, and with nitrogen can put it further. Its conduction edge passes over up to as many empty levels that are spread over fewer than ten atoms.", "run_times": ["r²SCAN and HSE06 on the channel's crystal (4 atoms): 11 s on 16 vCPUs (Intel Xeon).", "melt, quench and vibrations of the glass with PET-MAD, 6 runs (100 atoms): 862 to 1,964 s each on 4 vCPUs (AMD EPYC, Intel Xeon).", "r²SCAN relaxation of the glass in the DFT code, 6 runs (100 atoms): 172 to 938 s each on 16 vCPUs (AMD EPYC, Intel Xeon).", "levels of the glass in the DFT code, once with HSE06 and twice with dielectric-dependent PBE0, 6 runs (100 atoms): 306 to 519 s each on 16 vCPUs (AMD EPYC, Intel Xeon).", "melt and quench of the insulator on the channel with PET-MAD, 10 runs (282 atoms): 583 to 1,349 s each on 16 vCPUs (AMD EPYC, Intel Xeon).", "r²SCAN relaxation of the stack in the DFT code, 10 runs (372 atoms): 438 to 1,055 s each on 16 vCPUs (AMD EPYC, Intel Xeon)."]}